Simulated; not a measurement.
{"formula": "NaLuP2S6", "space_group": "P-1", "property": "infrared spectrum", "method": {"name": "r²SCAN, from the harmonic vibrations at Γ and the Born charges", "program": "dft", "known_error": "In our tests of r²SCAN on 200 measured infrared and Raman lines of 41 crystals, half of the frequencies were within 1.6% and nine in ten within 7%, soft ones worst, but no intensity was compared with a measurement."}, "notes": ["By symmetry, the optical modes are 30Ag, seen in Raman spectra alone; and 27Au, seen in infrared spectra alone.", "Only a few kinds of bond are examined in naming a mode's motion, so it may also stretch others.", "The lines are at their harmonic, transverse frequencies. Stability away from Γ wasn't calculated. Intensities are areas, averaged over directions and for a mole of the formula as it's written. A relative one has the largest as 100, and is null where symmetry forbids the line. Only the main shares of the kinetic energy are given.", "The remaining notes are on the crystal's structure and ground state.", "The gap in r²SCAN is typically 20 to 30% too narrow, by our tests."], "values": {"infrared_active_lines": 27, "strongest_line_cm-1": 595, "its_intensity_km_per_mol": 663, "total_intensity_km_per_mol": 2827, "highest_polar_longitudinal_frequency_cm-1": 638, "lines": [{"frequency_cm-1": 44, "symmetry": "Ag", "relative_intensity": null, "raman_active": true, "kinetic_energy": "Lu 68%, S 27%"}, {"frequency_cm-1": 47, "symmetry": "Au", "relative_intensity": 4, "raman_active": false, "kinetic_energy": "S 52%, Lu 25%"}, {"frequency_cm-1": 65, "symmetry": "Ag", "relative_intensity": null, "raman_active": true, "kinetic_energy": "Lu 64%, S 28%"}, {"frequency_cm-1": 71, "symmetry": "Au", "relative_intensity": 9, "raman_active": false, "kinetic_energy": "Na 74%, S 19%"}, {"frequency_cm-1": 78, "symmetry": "Ag", "relative_intensity": null, "raman_active": true, "kinetic_energy": "Na 57%, Lu 25%, S 16%"}, {"frequency_cm-1": 82, "symmetry": "Au", "relative_intensity": 0, "raman_active": false, "kinetic_energy": "S 41%, Na 24%, Lu 22%"}, {"frequency_cm-1": 88, "symmetry": "Ag", "relative_intensity": null, "raman_active": true, "kinetic_energy": "S 38%, Na 33%, Lu 25%"}, {"frequency_cm-1": 92, "symmetry": "Ag", "relative_intensity": null, "raman_active": true, "kinetic_energy": "Na 39%, Lu 37%, S 20%"}, {"frequency_cm-1": 98, "symmetry": "Au", "relative_intensity": 6, "raman_active": false, "kinetic_energy": "S 58%, P 21%"}, {"frequency_cm-1": 103, "symmetry": "Ag", "relative_intensity": null, "raman_active": true, "kinetic_energy": "S 67%, Lu 18%", "motion": "turns P₂S₆ groups"}, {"frequency_cm-1": 106, "symmetry": "Au", "relative_intensity": 3, "raman_active": false, "kinetic_energy": "S 51%, Lu 24%, Na 18%"}, {"frequency_cm-1": 120, "symmetry": "Au", "relative_intensity": 15, "raman_active": false, "kinetic_energy": "Na 51%, S 29%, P 15%"}, {"frequency_cm-1": 124, "symmetry": "Ag", "relative_intensity": null, "raman_active": true, "kinetic_energy": "Na 47%, S 44%"}, {"frequency_cm-1": 126, "symmetry": "Au", "relative_intensity": 7, "raman_active": false, "kinetic_energy": "S 64%, Na 17%", "motion": "bends P₂S₆ groups"}, {"frequency_cm-1": 132, "symmetry": "Ag", "relative_intensity": null, "raman_active": true, "kinetic_energy": "Na 54%, S 43%"}, {"frequency_cm-1": 134, "symmetry": "Au", "relative_intensity": 2, "raman_active": false, "kinetic_energy": "S 81%", "motion": "bends P₂S₆ groups"}, {"frequency_cm-1": 136, "symmetry": "Au", "relative_intensity": 9, "raman_active": false, "kinetic_energy": "S 56%, Lu 28%"}, {"frequency_cm-1": 144, "symmetry": "Ag", "relative_intensity": null, "raman_active": true, "kinetic_energy": "S 72%, Lu 17%", "motion": "turns P₂S₆ groups"}, {"frequency_cm-1": 146, "symmetry": "Au", "relative_intensity": 5, "raman_active": false, "kinetic_energy": "S 58%, P 27%", "motion": "shifts P₂S₆ groups"}, {"frequency_cm-1": 155, "symmetry": "Ag", "relative_intensity": null, "raman_active": true, "kinetic_energy": "S 80%", "motion": "turns P₂S₆ groups"}, {"frequency_cm-1": 155, "symmetry": "Au", "relative_intensity": 20, "raman_active": false, "kinetic_energy": "Na 47%, S 35%"}, {"frequency_cm-1": 163, "symmetry": "Ag", "relative_intensity": null, "raman_active": true, "kinetic_energy": "S 68%", "motion": "turns P₂S₆ groups"}, {"frequency_cm-1": 166, "symmetry": "Au", "relative_intensity": 3, "raman_active": false, "kinetic_energy": "S 82%", "motion": "bends P₂S₆ groups"}, {"frequency_cm-1": 172, "symmetry": "Ag", "relative_intensity": null, "raman_active": true, "kinetic_energy": "S 82%", "motion": "turns P₂S₆ groups"}, {"frequency_cm-1": 178, "symmetry": "Au", "relative_intensity": 3, "raman_active": false, "kinetic_energy": "S 84%", "motion": "bends P₂S₆ groups"}, {"frequency_cm-1": 180, "symmetry": "Ag", "relative_intensity": null, "raman_active": true, "kinetic_energy": "S 81%"}, {"frequency_cm-1": 195, "symmetry": "Au", "relative_intensity": 1, "raman_active": false, "kinetic_energy": "S 89%", "motion": "bends P₂S₆ groups"}, {"frequency_cm-1": 197, "symmetry": "Ag", "relative_intensity": null, "raman_active": true, "kinetic_energy": "S 85%", "motion": "bends P₂S₆ groups"}, {"frequency_cm-1": 210, "symmetry": "Au", "relative_intensity": 6, "raman_active": false, "kinetic_energy": "S 90%", "motion": "bends P₂S₆ groups"}, {"frequency_cm-1": 215, "symmetry": "Ag", "relative_intensity": null, "raman_active": true, "kinetic_energy": "S 84%", "motion": "bends P₂S₆ groups"}, {"frequency_cm-1": 223, "symmetry": "Ag", "relative_intensity": null, "raman_active": true, "kinetic_energy": "S 92%", "motion": "bends P₂S₆ groups"}, {"frequency_cm-1": 227, "symmetry": "Au", "relative_intensity": 4, "raman_active": false, "kinetic_energy": "S 91%", "motion": "bends P₂S₆ groups"}, {"frequency_cm-1": 230, "symmetry": "Ag", "relative_intensity": null, "raman_active": true, "kinetic_energy": "S 89%", "motion": "bends P₂S₆ groups"}, {"frequency_cm-1": 243, "symmetry": "Ag", "relative_intensity": null, "raman_active": true, "kinetic_energy": "S 90%", "motion": "bends P₂S₆ groups"}, {"frequency_cm-1": 247, "symmetry": "Au", "relative_intensity": 4, "raman_active": false, "kinetic_energy": "S 79%, P 16%", "motion": "bends P₂S₆ groups"}, {"frequency_cm-1": 262, "symmetry": "Ag", "relative_intensity": null, "raman_active": true, "kinetic_energy": "S 85%", "motion": "bends P₂S₆ groups"}, {"frequency_cm-1": 266, "symmetry": "Au", "relative_intensity": 15, "raman_active": false, "kinetic_energy": "S 89%", "motion": "bends P₂S₆ groups"}, {"frequency_cm-1": 274, "symmetry": "Ag", "relative_intensity": null, "raman_active": true, "kinetic_energy": "S 86%", "motion": "bends P₂S₆ groups"}, {"frequency_cm-1": 275, "symmetry": "Au", "relative_intensity": 0, "raman_active": false, "kinetic_energy": "S 94%", "motion": "bends P₂S₆ groups"}, {"frequency_cm-1": 279, "symmetry": "Ag", "relative_intensity": null, "raman_active": true, "kinetic_energy": "S 83%, P 15%", "motion": "bends P₂S₆ groups"}, {"frequency_cm-1": 283, "symmetry": "Au", "relative_intensity": 39, "raman_active": false, "kinetic_energy": "S 54%, P 44%", "motion": "bends P₂S₆ groups"}, {"frequency_cm-1": 289, "symmetry": "Ag", "relative_intensity": null, "raman_active": true, "kinetic_energy": "S 88%", "motion": "bends P₂S₆ groups"}, {"frequency_cm-1": 293, "symmetry": "Au", "relative_intensity": 21, "raman_active": false, "kinetic_energy": "S 58%, P 40%", "motion": "bends P₂S₆ groups"}, {"frequency_cm-1": 385, "symmetry": "Ag", "relative_intensity": null, "raman_active": true, "kinetic_energy": "S 82%, P 18%", "motion": "stretches P–P"}, {"frequency_cm-1": 391, "symmetry": "Ag", "relative_intensity": null, "raman_active": true, "kinetic_energy": "S 78%, P 22%", "motion": "stretches P–P"}, {"frequency_cm-1": 443, "symmetry": "Au", "relative_intensity": 17, "raman_active": false, "kinetic_energy": "S 79%, P 21%", "motion": "stretches P–S symmetrically"}, {"frequency_cm-1": 452, "symmetry": "Au", "relative_intensity": 19, "raman_active": false, "kinetic_energy": "S 82%, P 18%", "motion": "stretches P–S symmetrically"}, {"frequency_cm-1": 544, "symmetry": "Ag", "relative_intensity": null, "raman_active": true, "kinetic_energy": "P 73%, S 27%", "motion": "stretches P–S"}, {"frequency_cm-1": 554, "symmetry": "Ag", "relative_intensity": null, "raman_active": true, "kinetic_energy": "P 74%, S 26%", "motion": "stretches P–S"}, {"frequency_cm-1": 571, "symmetry": "Ag", "relative_intensity": null, "raman_active": true, "kinetic_energy": "P 68%, S 32%", "motion": "stretches P–S antisymmetrically"}, {"frequency_cm-1": 571, "symmetry": "Au", "relative_intensity": 32, "raman_active": false, "kinetic_energy": "P 60%, S 40%", "motion": "stretches P–S antisymmetrically"}, {"frequency_cm-1": 591, "symmetry": "Ag", "relative_intensity": null, "raman_active": true, "kinetic_energy": "P 65%, S 35%", "motion": "stretches P–S antisymmetrically"}, {"frequency_cm-1": 595, "symmetry": "Au", "relative_intensity": 100, "raman_active": false, "kinetic_energy": "P 61%, S 39%", "motion": "stretches P–S antisymmetrically"}, {"frequency_cm-1": 600, "symmetry": "Ag", "relative_intensity": null, "raman_active": true, "kinetic_energy": "P 63%, S 37%", "motion": "stretches P–S antisymmetrically"}, {"frequency_cm-1": 603, "symmetry": "Au", "relative_intensity": 69, "raman_active": false, "kinetic_energy": "P 60%, S 40%", "motion": "stretches P–S antisymmetrically"}, {"frequency_cm-1": 613, "symmetry": "Ag", "relative_intensity": null, "raman_active": true, "kinetic_energy": "P 66%, S 34%", "motion": "stretches P–S antisymmetrically"}, {"frequency_cm-1": 624, "symmetry": "Au", "relative_intensity": 11, "raman_active": false, "kinetic_energy": "P 61%, S 39%", "motion": "stretches P–S antisymmetrically"}]}, "structure": {"cell": {"a": 6.841, "b": 7.044, "c": 9.27, "alpha": 86.76, "beta": 87.65, "gamma": 88.15}, "sites": [["Na", "2i", 0.0305, 0.1067, 0.2282], ["Lu", "2i", 0.4643, 0.6164, 0.2386], ["P", "2i", 0.1536, 0.5358, 0.5217], ["P", "2i", 0.4335, 0.8924, 0.9354], ["S", "2i", 0.1635, 0.526, 0.7405], ["S", "2i", 0.1996, 0.7968, 0.0564], ["S", "2i", 0.2049, 0.7918, 0.4233], ["S", "2i", 0.33, 0.3339, 0.4325], ["S", "2i", 0.355, 0.3197, 0.0582], ["S", "2i", 0.3758, 0.0248, 0.7438]], "relaxed_in": "r²SCAN", "starting_structure": "a measured one from the Crystallography Open Database"}, "ground_state": {"method": "r²SCAN", "program": "dft", "energy_above_hull_meV_per_atom": 0, "magnetic_order": "none"}, "notes_on_the_results": {"notes": ["The Born charges, as means over directions and each element's atoms, are 1.32 for Na, 3.35 for Lu, 2.14 for P and −1.49 for S. A line's dipole needn't follow from the mean Born charges, since their principal values run from 1.16 to 3.38 for P and from −2.49 to −0.66 for S."]}, "run_times": {"this_property": ["r²SCAN DFPT Γ-point phonons, permittivity and Born charges with their ground state (20 atoms, 36 k-points, further k-points of its own for the field's response): 75 s on 16 vCPUs (AMD EPYC)."]}}